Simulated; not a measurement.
{"formula": "PrNi", "space_group": "Cmcm", "property": "a structure, formation energy and energy above competing phases from up to four learned potentials", "method": {"name": "a look by learned potentials, starting from the crystal as relaxed in r²SCAN", "program": "UPET 0.3.1; MACE 0.3.16; ASE 3.30", "run_in": "the learned potential PET-OMat", "as_run": ["Learned potentials relaxed the crystal again, with its symmetry kept, so the structure and all values here come from their relaxations and not from DFT's. They give no moments and no gap. This is PET-OMat's structure."], "in_general": "Up to four learned potentials, and not DFT, relax the crystal, its elements and its likeliest competing phases: PET-MAD 1.6 and PET-OMATPES, which learned r²SCAN, and PET-OMat and MACE-MPA-0, which learned PBE. The first that suits it gives the values. None has dispersion or tells magnetic orders apart. For nine in ten dense, nonmagnetic crystals, volume was within 1% of r²SCAN's, and energy above competing phases within 25 meV per atom. ASE relaxes each structure, and our own scripts compare their energies. A gas is taken as a solid, with a fixed correction to r²SCAN's gas in the potentials that learned that functional.", "caveats": ["PET-OMat learned PBE, so this tool's usual accuracy against r²SCAN doesn't hold here. In our tests its volumes were typically 2% larger than r²SCAN's, and its formation energies up to 0.3 eV per atom higher, though most of that cancelled in the energy above competing phases.", "Our PAW files hold the 4f electrons of Pr in the core, as those of a trivalent ion, so its 4f moments and levels are left out unless a method treats that shell by name."]}, "notes": ["potential | learned from | space group | volume (Å³ per atom) | formation energy (eV per atom) | height above the lowest mixture (meV per atom) | height above the formula's lowest other listed structure (meV per atom)", "PET-MAD is left out, since it didn't learn Pr soundly. PET-OMATPES is left out, since it learned Pr with 4f in the valence, where our DFT holds it in the core.", "PET-OMat learned PBE, so this tool's usual accuracy against r²SCAN doesn't hold here. In our tests its volumes were typically 2% larger than r²SCAN's, and its formation energies up to 0.3 eV per atom higher, though most of that cancelled in the energy above competing phases.", "Fixed settings of the potentials' relaxations of a crystal and its competing phases, unless a run says otherwise: BFGS moves the atoms and the cell together, in steps of up to 0.15 Å, until the forces are under 0.003 eV/Å or ten energies in a row lie within 0.04 meV per atom. It stops after 300 steps, or fewer in a cell of over 20 atoms, and has then settled only if its energy moved by under 2 meV per atom in the last fifth of those steps."], "values": {"volume_in_a_learned_potential_at_its_own_relaxed_structure_in_Å³_per_atom": 22.28, "formation_energy_in_a_learned_potential_at_its_own_relaxed_structures_in_eV_per_atom": -0.287, "energy_above_competing_phases_in_a_learned_potential_at_its_own_relaxed_structures_in_meV_per_atom": -12}, "structure": {"cell": {"a": 3.856, "b": 10.713, "c": 4.311}, "sites": [["Pr", "4c", 0, 0.1369, 0.25], ["Ni", "4c", 0, 0.4322, 0.25]], "relaxed_in": "r²SCAN", "starting_structure": "a measured one from the Crystallography Open Database"}, "notes_on_the_results": {"notes": ["Learned potentials relaxed the crystal again, with its symmetry kept, so the structure and all values here come from their relaxations and not from DFT's. They give no moments and no gap. This is PET-OMat's structure.", "Relaxed PrNi: space group Cmcm, 4 atoms in the primitive cell, 22.28 Å³ per atom, 7.44 g/cm³", "{\"group\": \"Cmcm\", \"cell\": {\"a\": 3.847, \"b\": 10.722, \"c\": 4.322}, \"sites\": [[\"Pr\", \"4c\", 0, 0.1372, 0.25], [\"Ni\", \"4c\", 0, 0.4297, 0.25]]}", "Neighbours: Pr has 7 Ni (2 at 2.94, 4 at 2.98 and 1 at 3.14 Å) and 8 Pr (2 at 3.65, 4 at 3.77 and 2 at 3.85 Å). Ni has 2 Ni at 2.64 Å (110° apart) and 7 Pr (2 at 2.94, 4 at 2.98 and 1 at 3.14 Å).", "PET-OMat | PBE | Cmcm | 22.28 | −0.287 | −12 | −3", "MACE-MPA-0 | PBE | Cmcm | 22.49 | −0.298 | −16 | −2", "Each potential's energies are on its own scale. It relaxed the elements too, and the listed phases that were likeliest to compete: 14 compounds of other formulas and 2 other structures of this formula. In PET-OMat the energy above these competing phases is −12 meV per atom, which is the height above the mixture. The crystal lies within 5 meV per atom of the lowest other listed structure in that potential, which counts as a tie.", "In each potential, the lowest mixture is 69% Pr₅Ni₆ (from Alexandria, space group Cmmm) and 31% Pr₃Ni₂ (structure by analogy, space group C2/m), by atoms. In each potential, the formula's lowest other listed structure is PrNi (structure by analogy, space group Pnma).", "Relaxing the crystal took 13 steps in PET-OMat and 16 steps in MACE-MPA-0."]}, "run_times": {"this_calculation": ["The learned potentials MACE-MPA-0 and PET-OMat, relaxation in each, 20 runs: from 9 s (4 atoms) to 30 s (24 atoms) on 4 vCPUs (AMD EPYC), summing to 5.5 min.", "The learned potentials MACE-MPA-0, PET-MAD, PET-OMat and PET-OMATPES, relaxation in each (1 atom): 26 s on 4 vCPUs (AMD EPYC).", "Together these used 24 vCPU-minutes."]}}